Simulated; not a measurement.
{"material": "amorphous SiO₂/largely crystalline HfO₂ with an oxide layer of 75% Mg and 25% Zr", "family": "dipole layers between amorphous silica and largely crystalline hafnia", "design": {"dopant": "Zr", "codopant": "Mg", "share": 75}, "added_cations_1e14_per_cm2": {"Mg": 5.44, "Zr": 1.81}, "method": "Learned potentials made this structure. NEP89 quenched the two films, and PET-MAD relaxed them, and then, with every mass set to 25 u, melted the middle of the stack at 5000 K, held it at 3200 K for 4.5 ps, cooled it to 1400 K in 9 ps and then to 100 K, and relaxed it. r²SCAN at 500 eV (PAW, Γ point, dipole correction) then relaxed it for up to 12 steps, towards 0.12 eV/Å. Atoms tagged 0 stayed where the potentials put them, and those tagged 2 moved as one body. The undoped stacks' and crystalline oxides' values were calculated beforehand in the DFT code, with the same PAW files. A threshold shift is the vacuum step of a blank, which is the same stack with a layer of HfO₂, less this stack's.", "check_against_measurements": "This method missed its check: for six elements, differences between mean shifts were 0.32 V off, where 0.25 was allowed and predicting no change gives 0.44. That supports a large change's direction, and not its size. The other quantities are unchecked. No measured shift was compared for Zr.", "limits": "There is no silicon channel, gate metal or fixed charge, and the layer was put at the interface by hand. The potentials have no explicit long-range electrostatics. PET-MAD's energies favour large dipoles more than r²SCAN's do, so it probably exaggerates differences between layers. The slab's free faces can set its gap. The melt's height is fixed by an assumed volume for each oxide, which the added thickness mostly repeats.", "note": "This is one small glass. Its step scatters from glass to glass by 0.6 to 1.2 V, depending on the layer, so only the mean of many is a prediction. A state's shares are as the DFT code divides it among the atoms, and another division would give other shares.", "zero_of_the_shifts": "The blank only adds HfO₂ to HfO₂, which should shift nothing, yet its vacuum step lies 0.26 ± 0.05 V from that of the stack with no layer, for an unknown cause. So the zero of these shifts is unsure by about that much, and those from the blank were mostly more negative than the measured ones. This layer's mean shift is negative from the blank and positive from the stack with no layer, so the calculation doesn't show which way it moves a threshold.", "threshold_shift_of_all_cells_V": {"mean": -0.155, "standard_error": 0.074, "cells": 128, "mean_from_the_stack_with_no_layer": 0.11}, "r2SCAN": {"vacuum_step_hafnia_less_silica_eV": -0.81, "slab_gap_eV": 4.221, "highest_filled_state_shares": {"O": 0.95, "Si": 0.0, "Hf": 0.04, "Mg": 0.0, "Zr": 0.0}, "lowest_empty_state_shares": {"O": 0.41, "Si": 0.0, "Hf": 0.59, "Mg": 0.0, "Zr": 0.01}, "threshold_shift_V": -0.798, "largest_force_left_eV_per_angstrom": 0.116, "dopants": {"Mg": {"effective_coordination_number": 4.09, "oxygen_bond_angstrom": 2.003, "share_of_its_oxygens_on_Si": 0.63, "share_of_its_oxygens_on_Hf": 0.42}, "Zr": {"effective_coordination_number": 4.04, "oxygen_bond_angstrom": 2.032, "share_of_its_oxygens_on_Si": 0.3, "share_of_its_oxygens_on_Hf": 0.6}}, "Si_O_Si_bridges": 39, "oxygens_on_one_Si": 18, "O_O_bonds": 0}, "structure_from_the_learned_potentials": {"cell_angstrom": [10.5, 10.5, 28.0], "elements": "O O O Si O Si O Si O O O Si Si O Si O Si O O Si O O O Si Si O O O Si Si O Si O Si O Si O Si O Si O O Si O Si O O O O Si O O O O O O O O O O Si O Si O Si O O O O O Si O Hf Hf O Hf O O O O O O Hf O Hf Hf O Hf O Hf O O O O O Hf Hf Hf O O Hf O Hf O O O O Hf Hf O O O Hf O O O Hf O O Hf O O O Hf O O O O O O Hf O Hf O O O Hf O O Hf O O Hf O Mg O O Zr Zr Mg Mg O Mg O O Mg O Mg O O O O", "tags": "111010011010001111101001000000111001010101100100101101010011110010001110222112122122121111221112111212121121212122121122212221212111212212121221111111111111111111", "positions_angstrom": [[2.743, 5.842, 9.815], [0.446, 5.935, 11.066], [6.14, 10.268, 11.833], [3.048, 6.274, 8.328], [5.992, 8.69, 9.829], [3.704, 4.766, 5.863], [3.866, 1.414, 7.374], [8.069, 6.584, 13.532], [8.948, 10.298, 11.848], [5.513, 8.206, 5.248], [6.171, 6.194, 9.944], [8.765, 9.824, 6.181], [5.03, 0.634, 8.19], [2.208, 0.648, 5.425], [2.293, 9.496, 11.504], [6.966, 3.372, 14.773], [5.669, 7.355, 8.911], [5.73, 4.854, 16.882], [8.354, 1.456, 9.719], [8.962, 6.721, 6.372], [2.499, 5.229, 12.412], [8.94, 5.704, 7.652], [10.147, 10.12, 5.337], [1.838, 5.141, 10.945], [7.987, 1.631, 8.168], [7.657, 6.452, 5.402], [0.04, 3.918, 8.809], [5.44, 9.821, 7.299], [5.764, 9.775, 5.692], [8.961, 4.293, 8.448], [2.02, 0.297, 12.458], [5.102, 9.741, 10.75], [1.221, 1.586, 8.732], [3.611, 1.467, 5.773], [2.461, 5.691, 5.26], [4.584, 5.623, 15.923], [8.666, 0.412, 7.371], [9.43, 0.668, 10.648], [1.766, 6.825, 7.507], [1.071, 10.48, 8.896], [6.324, 6.992, 7.446], [8.231, 4.663, 9.857], [5.391, 3.094, 14.764], [6.371, 1.542, 8.24], [6.106, 6.777, 5.84], [5.167, 7.068, 15.55], [8.414, 3.063, 7.519], [5.112, 5.533, 5.437], [2.139, 9.867, 9.919], [1.471, 6.856, 5.898], [4.572, 0.35, 9.693], [10.175, 10.045, 9.639], [4.819, 0.511, 5.097], [4.493, 4.509, 14.665], [8.879, 8.308, 6.777], [7.594, 5.626, 12.279], [3.632, 4.993, 7.484], [3.628, 3.132, 5.451], [4.912, 2.25, 16.103], [10.446, 1.929, 10.925], [1.716, 0.895, 13.923], [3.86, 9.071, 11.552], [1.202, 9.896, 5.843], [1.726, 8.403, 5.363], [7.64, 5.965, 10.667], [1.096, 9.805, 7.447], [4.09, 7.516, 8.527], [7.354, 10.024, 5.364], [8.418, 7.408, 10.637], [1.88, 3.542, 10.566], [0.734, 2.761, 9.754], [10.402, 6.494, 5.63], [4.166, 9.368, 22.469], [9.422, 9.363, 22.482], [5.312, 0.615, 22.903], [0.706, 9.272, 18.333], [5.281, 9.435, 17.5], [0.386, 2.363, 21.085], [9.484, 0.072, 18.17], [5.638, 5.867, 21.084], [5.308, 4.118, 22.899], [9.615, 8.008, 18.964], [4.162, 5.864, 22.469], [8.168, 2.363, 20.899], [3.995, 8.78, 18.909], [1.504, 0.615, 21.367], [7.192, 7.977, 13.454], [9.262, 10.445, 15.851], [9.881, 4.512, 15.605], [9.567, 5.763, 18.985], [0.389, 9.364, 21.086], [8.164, 5.866, 20.898], [1.393, 0.613, 19.244], [9.436, 3.784, 18.805], [1.451, 4.186, 19.325], [1.498, 7.614, 21.363], [4.053, 0.274, 16.45], [2.364, 2.398, 18.768], [3.772, 3.991, 18.607], [2.872, 0.62, 22.842], [0.432, 2.803, 15.545], [0.066, 7.609, 22.897], [2.556, 5.758, 18.503], [5.308, 7.615, 22.9], [7.914, 8.929, 16.708], [7.128, 0.604, 19.242], [8.126, 0.615, 22.86], [5.403, 2.986, 18.12], [4.163, 2.364, 22.471], [4.3, 6.891, 18.677], [2.911, 5.861, 20.88], [7.736, 10.458, 14.65], [1.5, 4.113, 21.364], [2.917, 9.376, 20.882], [1.732, 2.586, 16.913], [5.644, 9.368, 21.09], [8.629, 1.999, 18.647], [7.784, 6.078, 15.05], [2.869, 4.116, 22.838], [9.42, 2.36, 22.481], [0.383, 5.862, 21.081], [6.489, 4.128, 19.362], [8.123, 7.615, 22.855], [6.754, 4.115, 21.381], [0.065, 4.112, 22.899], [4.104, 1.366, 18.335], [2.916, 2.362, 20.881], [9.661, 6.93, 13.601], [2.869, 7.617, 22.832], [7.298, 2.708, 17.375], [7.906, 9.193, 18.734], [1.805, 2.559, 13.941], [9.418, 5.861, 22.48], [8.116, 5.861, 17.692], [8.122, 4.114, 22.855], [8.172, 9.372, 20.899], [7.91, 4.397, 16.234], [0.07, 0.612, 22.902], [0.566, 6.081, 17.647], [6.758, 0.616, 21.384], [6.721, 7.724, 19.327], [5.642, 2.365, 21.091], [6.753, 7.616, 21.381], [0.173, 0.833, 14.543], [10.314, 7.775, 10.691], [5.185, 10.086, 14.904], [1.873, 7.745, 19.245], [6.431, 8.636, 15.345], [10.396, 6.752, 15.739], [6.17, 0.682, 13.531], [6.142, 5.969, 18.65], [2.64, 0.302, 15.073], [7.61, 8.95, 11.749], [0.097, 8.87, 16.387], [4.904, 2.311, 13.447], [3.27, 3.66, 13.213], [9.445, 1.891, 16.517], [1.103, 6.657, 12.949], [1.452, 6.646, 14.842], [2.704, 9.515, 17.571], [1.274, 8.336, 11.892], [3.153, 5.632, 16.624]]}, "structure_after_r2SCAN": {"cell_angstrom": [10.5, 10.5, 28.0], "elements": "O O O Si O Si O Si O O O Si Si O Si O Si O O Si O O O Si Si O O O Si Si O Si O Si O Si O Si O Si O O Si O Si O O O O Si O O O O O O O O O O Si O Si O Si O O O O O Si O Hf Hf O Hf O O O O O O Hf O Hf Hf O Hf O Hf O O O O O Hf Hf Hf O O Hf O Hf O O O O Hf Hf O O O Hf O O O Hf O O Hf O O O Hf O O O O O O Hf O Hf O O O Hf O O Hf O O Hf O Mg O O Zr Zr Mg Mg O Mg O O Mg O Mg O O O O", "tags": "111010011010001111101001000000111001010101100100101101010011110010001110222112122122121111221112111212121121212122121122212221212111212212121221111111111111111111", "positions_angstrom": [[2.732, 5.844, 9.81], [0.408, 5.829, 11.012], [6.133, 10.197, 11.803], [3.048, 6.274, 8.328], [6.014, 8.667, 9.788], [3.704, 4.766, 5.863], [3.866, 1.414, 7.374], [7.99, 6.446, 13.471], [8.941, 10.288, 11.835], [5.513, 8.206, 5.248], [6.124, 6.149, 9.922], [8.765, 9.824, 6.181], [5.03, 0.634, 8.19], [2.208, 0.648, 5.425], [2.29, 9.385, 11.422], [6.86, 3.202, 14.649], [5.664, 7.333, 8.901], [5.626, 4.689, 16.744], [8.36, 1.462, 9.715], [8.962, 6.721, 6.372], [2.462, 5.169, 12.387], [8.94, 5.704, 7.652], [10.147, 10.12, 5.337], [1.831, 5.094, 10.911], [7.987, 1.631, 8.168], [7.657, 6.452, 5.402], [0.04, 3.918, 8.809], [5.44, 9.821, 7.299], [5.764, 9.775, 5.692], [8.961, 4.293, 8.448], [1.97, 0.194, 12.339], [5.102, 9.686, 10.717], [1.23, 1.567, 8.733], [3.611, 1.467, 5.773], [2.461, 5.691, 5.26], [4.486, 5.471, 15.79], [8.666, 0.412, 7.371], [9.429, 0.668, 10.645], [1.766, 6.825, 7.507], [1.071, 10.464, 8.892], [6.324, 6.992, 7.446], [8.194, 4.619, 9.83], [5.279, 2.958, 14.636], [6.371, 1.542, 8.24], [6.106, 6.777, 5.84], [5.068, 6.912, 15.406], [8.414, 3.063, 7.519], [5.112, 5.533, 5.437], [2.149, 9.77, 9.844], [1.471, 6.856, 5.898], [4.569, 0.321, 9.687], [10.174, 10.059, 9.633], [4.819, 0.511, 5.097], [4.397, 4.367, 14.531], [8.879, 8.308, 6.777], [7.522, 5.496, 12.22], [3.632, 4.993, 7.484], [3.628, 3.132, 5.451], [4.796, 2.096, 15.96], [10.446, 1.933, 10.917], [1.634, 0.764, 13.807], [3.86, 8.973, 11.483], [1.202, 9.896, 5.843], [1.726, 8.403, 5.363], [7.589, 5.905, 10.639], [1.096, 9.805, 7.447], [4.09, 7.516, 8.527], [7.354, 10.024, 5.364], [8.385, 7.338, 10.624], [1.926, 3.501, 10.514], [0.737, 2.747, 9.738], [10.402, 6.494, 5.63], [4.067, 9.19, 22.325], [9.324, 9.185, 22.337], [5.214, 0.437, 22.759], [0.616, 9.111, 18.2], [5.183, 9.251, 17.36], [0.288, 2.185, 20.94], [9.394, -0.08, 18.011], [5.539, 5.689, 20.94], [5.21, 3.94, 22.754], [9.52, 7.842, 18.828], [4.063, 5.687, 22.324], [8.07, 2.185, 20.754], [3.899, 8.6, 18.772], [1.405, 0.437, 21.222], [7.134, 7.844, 13.374], [9.181, 10.294, 15.715], [9.795, 4.371, 15.479], [9.456, 5.591, 18.86], [0.29, 9.187, 20.942], [8.065, 5.689, 20.753], [1.282, 0.449, 19.107], [9.321, 3.61, 18.655], [1.344, 4.009, 19.186], [1.4, 7.436, 21.218], [3.951, 0.108, 16.325], [2.257, 2.228, 18.628], [3.654, 3.817, 18.449], [2.774, 0.442, 22.697], [0.317, 2.658, 15.394], [-0.033, 7.432, 22.752], [2.458, 5.581, 18.364], [5.209, 7.438, 22.755], [7.836, 8.751, 16.569], [7.031, 0.431, 19.102], [8.028, 0.438, 22.715], [5.287, 2.824, 17.979], [4.064, 2.187, 22.327], [4.207, 6.716, 18.541], [2.813, 5.684, 20.735], [7.648, 10.294, 14.541], [1.401, 3.935, 21.22], [2.818, 9.198, 20.737], [1.57, 2.383, 16.791], [5.545, 9.19, 20.945], [8.514, 1.824, 18.508], [7.682, 5.903, 14.958], [2.77, 3.938, 22.693], [9.322, 2.183, 22.336], [0.285, 5.684, 20.936], [6.372, 3.962, 19.221], [8.024, 7.438, 22.71], [6.655, 3.938, 21.236], [-0.033, 3.934, 22.754], [3.996, 1.197, 18.191], [2.817, 2.185, 20.736], [9.584, 6.799, 13.534], [2.771, 7.439, 22.687], [7.185, 2.535, 17.249], [7.816, 9.015, 18.587], [1.721, 2.421, 13.823], [9.319, 5.683, 22.336], [8.009, 5.68, 17.575], [8.024, 3.936, 22.71], [8.074, 9.195, 20.754], [7.828, 4.209, 16.116], [-0.029, 0.434, 22.757], [0.465, 5.915, 17.535], [6.659, 0.438, 21.239], [6.629, 7.553, 19.181], [5.544, 2.187, 20.946], [6.654, 7.438, 21.237], [0.092, 0.669, 14.407], [10.292, 7.662, 10.628], [5.097, 9.951, 14.789], [1.781, 7.576, 19.103], [6.322, 8.497, 15.24], [10.312, 6.617, 15.651], [6.109, 0.602, 13.488], [6.05, 5.801, 18.494], [2.548, 0.146, 14.946], [7.625, 8.913, 11.761], [0.002, 8.721, 16.264], [4.795, 2.176, 13.316], [3.194, 3.514, 13.066], [9.31, 1.755, 16.337], [1.058, 6.574, 12.903], [1.388, 6.586, 14.786], [2.609, 9.351, 17.445], [1.264, 8.226, 11.8], [3.053, 5.472, 16.49]]}, "run_times": ["melt and quench of 2 cells with the learned potential PET-MAD, 64 runs (162 atoms): 2,016 to 4,498 s each on 4 vCPUs (AMD EPYC, Intel Xeon).", "r²SCAN relaxation, 128 runs (162 atoms): 100 to 1,011 s each on 16 vCPUs (AMD EPYC, Intel Xeon).", "HSE06 single point, 4 runs (162 atoms): 415 to 846 s each on 16 vCPUs (AMD EPYC, Intel Xeon)."]}